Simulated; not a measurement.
{"formula": "CuScSnSe3", "space_group": "P2_1/m", "property": "Bader charges", "method": {"name": "r²SCAN, with Bader's analysis of the density", "program": "our DFT code", "known_error": "In our tests on over 100 crystals, our DFT code's and VASP's mean charges of an element differed by 0.01 e in the median, and by about 0.3 e at most, in perchlorates, where our DFT code's match a calculation with all the electrons."}, "notes": ["Sites are numbered by element in the order of the structure's list, and are given only where an element's atoms differ by 0.05 e or more.", "A Bader charge is not an oxidation state: in a salt it's usually smaller, and in an alloy it also counts how the atoms share the space.", "Our own script averages the atoms' charges, and gives any maximum of the density on a bond between two like atoms of a non-metal or metalloid to those atoms.", "The values leave out spin–orbit coupling.", "The remaining notes are on the crystal's structure and ground state.", "r²SCAN puts Cu's and Ag's filled d levels too high, so such a compound's gap is typically 0.6 to 1.1 eV too narrow, and can close."], "caution": "The crystal's structure or ground state is in some doubt; see the notes after the results.", "values": {"mean_charges_e": {"Cu": 0.32, "Sc": 1.78, "Sn": 1.05, "Se": -1.05}, "charges_of_unlike_sites_e": {"Se1": -1.07, "Se2": -1.17, "Se3": -0.9}, "mean_basin_volumes_Å3": {"Cu": 13.0, "Sc": 10.9, "Sn": 23.0, "Se": 29.8}}, "structure": {"cell": {"a": 8.185, "b": 3.919, "c": 8.803, "beta": 104.96}, "sites": [["Cu", "2e", 0.0794, 0.25, 0.0819], ["Sc", "2e", 0.6763, 0.25, 0.6658], ["Sn", "2e", 0.1963, 0.25, 0.7407], ["Se", "2e", 0.1046, 0.25, 0.3661], ["Se", "2e", 0.5601, 0.25, 0.3437], ["Se", "2e", 0.7626, 0.25, 0.9809]], "relaxed_in": "r²SCAN", "starting_structure": "a calculated one from the Open Quantum Materials Database"}, "ground_state": {"method": "r²SCAN", "program": "our DFT code", "energy_above_hull_meV_per_atom": 51, "magnetic_order": "none"}, "notes_on_the_results": {"notes": ["The remaining notes are on the crystal's structure and ground state.", "The crystal's relaxation moved far from the starting structure."]}, "run_times": {"this_property": ["Our DFT code, r²SCAN single point with Bader charges (12 atoms, 150 k-points): 48 s on 4 vCPUs (Intel Xeon)."]}}